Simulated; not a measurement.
{"formula": "Y2MgFeC", "space_group": "P4/mmm", "property": "surface energy and work function", "of": {"face": "(1 0 0)", "terminations": ["YMg, with YFeC at 2.53 Å beneath it as cut", "YFeC, with YMg at 2.53 Å beneath it as cut"]}, "method": {"name": "r²SCAN on a slab", "program": "dft", "known_error": "In our r²SCAN tests on four faces of Fe and Ni, work functions were 0.25 to 1.0 eV too low, and Fe's mean surface energy matched measurement; other magnets' are untested."}, "notes": ["The slab was started in the crystal's magnetic order, and no other was tried at the face.", "The surface stress is rough: in our test on one face of a metal, it went from 0.8 to 1.9 N/m with the mesh and the thickness.", "The moments are sizes, for each element's outermost atoms, however deep those lie. Each is within a sphere whose radius is about 0.4 of its atom's shortest bond, so a change in that bond at the face changes the value by that alone.", "The slab's two sides differ, so its energy and stress are their means, and any pair of numbers is in the order of the terminations.", "The slab is bare and stoichiometric. A learned potential (PET-OMat) chose its cut and starting positions, from which r²SCAN relaxed it, with its middle held. A reconstruction may have been missed, and no other thickness was tried.", "The remaining notes are on the crystal's structure and ground state.", "r²SCAN puts the magnetic metals Cr, Fe and Co too low in energy beside many of their compounds, so one that has been made can seem unstable, most of all where that element is among its competing phases.", "r²SCAN can give a metal moments that are too large, or that the real one lacks, and can choose the wrong order."], "structure": {"cell": {"a": 5.069, "c": 3.791}, "sites": [["Y", "2e", 0, 0.5, 0.5], ["Mg", "1a", 0, 0, 0], ["Fe", "1c", 0.5, 0.5, 0], ["C", "1d", 0.5, 0.5, 0.5]], "relaxed_in": "r²SCAN", "starting_structure": "a calculated one from the Open Quantum Materials Database", "slab": {"atoms": 30, "thickness_A": 15.2, "surface_cell": {"a": 5.07, "b": 7.58, "gamma": 90.0}}}, "values": {"mean_surface_energy_J_per_m2": 1.07, "work_function_eV": [3.77, 2.97], "mean_tensile_surface_stress_averaged_over_directions_N_per_m": 1.4, "outer_atoms_move_out_from_slab_middle_A": [{"Y": -0.19, "Mg": 0.41}, {"Y": 0.24, "Fe": -0.23, "C": -0.09}], "moment_within_spheres_of_topmost_atoms_μB": [{"Fe": 2.05}, {"Fe": 2.34}], "their_moment_within_spheres_in_the_crystal_μB": [{"Fe": 2.03}, {"Fe": 2.03}]}, "ground_state": {"method": "r²SCAN", "program": "dft", "energy_above_hull_meV_per_atom": 57, "magnetic_order": "antiferromagnetic"}, "notes_on_the_results": {"notes": ["The cut breaks 10.4 Mg–Fe (3.58 Å), 10.4 Y–Fe (3.16 Å), 10.4 Y–Mg (3.16 Å), 10.4 Y–Y (3.58 Å) and 5.2 Y–C (2.53 Å) bonds per nm², for the two new faces together."]}, "run_times": {"this_property": ["The learned potential PET-OMat, first guess at the structure, which DFT may not use (10 atoms): 7 s on 4 vCPUs (Intel Xeon).", "The learned potential PET-OMat, screening and relaxations of candidate slabs, 3 runs (at most 96 atoms): from 46 s (1 face) to 5.3 min (12 faces) on 16 vCPUs, summing to 7.2 min.", "r²SCAN relaxation in a fixed cell, 5 runs (spin-polarised, cell with vacuum): from 2.1 min (30 atoms, 30 k-points, 5 steps) to 4.3 min (30 atoms, 40 k-points, 5 steps) on 16 vCPUs, summing to 16 min.", "r²SCAN single point, 9 runs (spin-polarised): from 13 s (10 atoms, 1,089 k-points) to 8.5 min (30 atoms, 64 k-points, cell with vacuum) on 16 vCPUs, summing to 26 min.", "Together these used 13 vCPU-hours.", "These runs were for 5 cuts of its faces together."]}}